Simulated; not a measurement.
{"formula": "V6MoRh5", "space_group": "P2/m", "property": "altermagnetism and spin splitting", "method": {"name": "r²SCAN", "program": "dft", "known_error": "Its classing of a given order agreed with a second analysis for all 137 antiferromagnets in our tests, so it is as sure as the calculated order and structure."}, "caution": "The crystal's structure or ground state is in some doubt; see the notes after the results.", "values": {"is_altermagnet": false, "largest_spin_moment_within_a_sphere_μB": 0.74, "best_other_order_less_best_altermagnet_meV_per_magnetic_atom": -6.5}, "structure": {"cell": {"a": 4.403, "b": 5.748, "c": 6.664, "beta": 102.99}, "sites": [["V", "2i", 0, 0.2458, 0], ["V", "4o", 0.3775, 0.2505, 0.6469], ["Mo", "1d", 0.5, 0, 0], ["Rh", "1e", 0.5, 0.5, 0], ["Rh", "2m", 0.1072, 0, 0.3203], ["Rh", "2n", 0.1061, 0.5, 0.3148]], "relaxed_in": "r²SCAN", "starting_structure": "a calculated one from the Alexandria database"}, "ground_state": {"method": "r²SCAN", "program": "dft", "energy_above_hull_meV_per_atom": 77, "magnetic_order": "antiferromagnetic", "kind_of_order_is_decided_in_this_method": false}, "notes_on_the_results": {"notes": ["In the calculated order, spins are opposed in all of the V2–V2 pairs at 2.44 Å and in half at 2.87 Å. An element's sites are numbered as they come in the structure. The real crystal's pattern can be another.", "It isn't an altermagnet, since a translation takes one spin's atoms to the other's, which makes the two spins' bands the same at every k-point. Of the orders that were searched, the best altermagnet lies 6.5 meV per magnetic atom higher. That compares the best order of each sort on the structure and k-points of the search's rougher runs, and so leaves out what each gains by relaxing.", "The remaining notes are on the crystal's structure and ground state.", "The magnetic order is undecided, since the lowest states are too close to rank with confidence. DFT often gives a metal weak moments that the real one lacks, so this one's may not be real."]}}